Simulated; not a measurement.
{"formula": "La2Ni5Ir5", "space_group": "Pmmm", "property": "relaxed structure and formation energy", "method": {"name": "r²SCAN", "program": "dft", "known_error": "On alloys and other crystals with few anions or none in our tests, it missed measured formation enthalpies by 0.05 eV per atom and volumes by 1.5% on average. Its competing phases and elements may have used any of our builds. Put on one zero, their energies agreed within 0.13 meV per atom in nine of ten, but about one magnetic run in fifty ended in another state."}, "notes": ["A learned potential took the relaxation's first steps, and DFT finished it. No distortion of lower symmetry was looked for, except any that an order of spins or orbitals brings, so the crystal may be unstable against one.", "The values with spin–orbit coupling rest on a further run, with no atom moved. All the others leave it out.", "The hull is built from a list of measured and predicted phases of these elements, in the same method. Most of those were relaxed by a learned potential and then loosely by DFT, which in a few left the potential's cell as it was.", "In our tests the cohesive energies of 22 transition metals missed by 0.4 eV per atom on average, and a compound carries its elements' errors in proportion.", "The states at the Fermi level are averaged over about 0.1 eV.", "A label such as La1 counts that element's sites, in the structure's order.", "The formation energy is relative to double hcp La, ferromagnetic fcc Ni and fcc Ir.", "Our list of phases has no other structure of this formula, so none was compared."], "values": {"formation_energy_eV_per_atom": -0.427, "energy_above_hull_meV_per_atom": 1, "cohesive_energy_eV_per_atom": 5.99, "band_gap_eV": 0.0, "states_at_fermi_level_per_eV_per_atom": 0.8, "unenhanced_sommerfeld_coefficient_mJ_per_K2_per_mol_of_atoms": 1.9, "density_g_per_cm3": 13.42, "volume_Å3_per_atom": 15.81, "magnetic_order": "none", "formation_energy_with_spin_orbit_eV_per_atom": -0.436, "band_gap_with_spin_orbit_eV": 0.0, "states_at_fermi_level_with_spin_orbit_per_eV_per_atom": 0.8, "dimensions_of_bonding": 3, "is_polar": false, "nearest_neighbours_Å": {"Ni–Ni": 2.45, "Ni–Ir": 2.51, "La–Ni": 2.97}, "neighbours": {"La1": "6 Ni (4 at 3.04 and 2 at 3.08 Å), 12 Ir (8 at 3.30 and 4 at 3.32 Å) and 2 La at 4.02 Å", "La2": "10 Ni (2 at 2.97, 4 at 2.98 and 4 at 3.32 Å), 8 Ir at 3.27 Å and 2 La at 4.02 Å", "Ni1": "4 Ni at 2.45 Å, 4 Ir at 2.56 Å and 4 La at 3.32 Å [icosahedron]", "Ni2": "5 Ni (2 at 2.45, 1 at 2.79 and 2 at 3.07 Å), 4 Ir at 2.53 Å and 3 La (2 at 2.98 and 1 at 3.08 Å)", "Ni3": "6 Ir (2 at 2.51 and 4 at 2.53 Å), 3 La (1 at 2.97 and 2 at 3.04 Å) and 3 Ni (1 at 3.01 and 2 at 3.07 Å)", "Ir1": "4 Ni at 2.51 Å, 4 Ir at 2.63 Å and 4 La at 3.32 Å [icosahedron]", "Ir2": "5 Ni (4 at 2.53 and 1 at 2.56 Å), 3 Ir (1 at 2.59, 1 at 2.63 and 1 at 2.68 Å) and 4 La (2 at 3.27 and 2 at 3.30 Å) [icosahedron]"}, "lowest_mixture_of_other_formulas": [{"formula": "LaNi3Ir2", "space_group": "P6/mmm", "share_of_atoms": 0.5, "formation_energy_eV_per_atom": -0.404, "structure_is_by_analogy": true}, {"formula": "LaNi2Ir3", "space_group": "P6/mmm", "share_of_atoms": 0.5, "formation_energy_eV_per_atom": -0.452, "structure_is_by_analogy": true}], "energy_above_that_mixture_meV_per_atom": 1}, "structure": {"cell": {"a": 4.022, "b": 5.273, "c": 8.944}, "sites": [["La", "1a", 0, 0, 0], ["La", "1g", 0, 0.5, 0.5], ["Ni", "1d", 0.5, 0, 0.5], ["Ni", "2q", 0, 0, 0.3442], ["Ni", "2r", 0, 0.5, 0.1684], ["Ir", "1f", 0.5, 0.5, 0], ["Ir", "4v", 0.5, 0.2458, 0.2534]], "relaxed_in": "r²SCAN", "before_relaxation": {"source": "a calculated one from the Alexandria database", "space_group": "Pmmm", "cell": {"a": 4.068, "b": 5.3, "c": 9.003}, "sites": [["La", "1a", 0, 0, 0], ["La", "1g", 0, 0.5, 0.5], ["Ni", "1d", 0.5, 0, 0.5], ["Ni", "2q", 0, 0, 0.3437], ["Ni", "2r", 0, 0.5, 0.1684], ["Ir", "1f", 0.5, 0.5, 0], ["Ir", "4v", 0.5, 0.2462, 0.2531]]}}, "notes_on_the_results": {"notes": ["The relaxed crystal is itself among the listed phases, one from Alexandria.", "No lower state came from starting with parallel or opposed spins."]}, "run_times": {"relaxation_and_ground_state": ["The learned potential PET-OMat, first guess at the structure, which DFT may not use (12 atoms): 7 s on 4 vCPUs (AMD EPYC).", "r²SCAN single point, 18 runs (12 atoms): from 15 s (192 k-points, light settings) to 56 s (168 k-points, spin-polarised, light settings) on 4 vCPUs (AMD EPYC), summing to 8.7 min.", "r²SCAN single point, 4 runs (spin-polarised, light settings): from 19 s (12 atoms, 168 k-points) to 31 s (24 atoms, 96 k-points) on 16 vCPUs (AMD EPYC), summing to 1.7 min.", "r²SCAN relaxation, 2 runs (12 atoms, 4 steps): 10 s (210 k-points) and 16 s (448 k-points) on 16 vCPUs (AMD EPYC).", "r²SCAN single point with band energies (12 atoms, 252 k-points, bands at 225 k-points): 17 s on 16 vCPUs (AMD EPYC).", "r²SCAN single point with density of states (12 atoms, 108 k-points, 864-point k-mesh for the density of states): 12 s on 16 vCPUs (AMD EPYC).", "r²SCAN+SOC single point with density of states (12 atoms, 108 k-points, 864-point k-mesh for the density of states): 42 s on 16 vCPUs (AMD EPYC).", "Together these used 89 vCPU-minutes."]}}